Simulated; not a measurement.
{"step": "Hf(NH3)(Cp)* → Hf(NH2)(Cp)* + H*", "abbreviations": {"Cp": "cyclopentadienyl, C5H5"}, "face": "HfN(100)", "about": "Part of a network of reactions for the thermal atomic layer deposition of HfN on itself. The slab was cut from the crystal at rev-vdW-DF2's lattice (a = 4.529 Å), and is 6.9 Å thick, with its lowest 50% of atoms held and Hf and N outermost. In rev-vdW-DF2 it had the lowest surface energy of 6 endings with the film's own formula, of 6 low-index faces that aren't polar, each in its smallest cell. In rev-vdW-DF2's tests of this slab with Cl, CO and an adatom, a finer k-mesh than the energies' moved an energy of adsorption by up to 0.02 eV (1.1%), a wider cell (where the site was the same) by 0.01 eV (0.6%), and more held layers by 0.07 eV (3.0%), where the percentages are of those energies' mean size. Its low work function can bring the program's warning of density in the vacuum, but 7.5 Å more vacuum moved the energies of NH₃, NH₂ and Br by at most 0.001 eV (0.1% of their binding). Vibrations are taken on a rigid slab, so by the reduced mass the stretch of a bond to one of its N, other than H's, can be a quarter or more too low.", "method": "Plane-wave PAW DFT in our DFT code. rev-vdW-DF2 made the structures and vibrations, from starts that learned potentials proposed, and r²SCAN+rVV10, optB88-vdW and RPBE are single points on those structures. optB88-vdW is close kin to rev-vdW-DF2, so their agreement shows little, and RPBE has no dispersion, so it binds large fragments too weakly. A star marks what is adsorbed. Each fragment is alone in its cell on a clean face, where a film that grows is crowded and rough. Energies are electronic, with no zero-point energy unless they say so. The slab is Hf40N40, with its lowest 40 atoms held, in a cell of 1.03 nm² by 25 Å, with a dipole correction. Its k-mesh is 2×2 shifted for structures and 3×3 for energies, which are extrapolated from a Gaussian smearing of 0.2 eV. Each energy had a search for lower electronic states. rev-vdW-DF2's also tested for a magnet, and the other methods have spin only where it found one. Wavenumbers are with the slab held still, so by the reduced mass the stretch of a bond to one of its atoms is too low, by up to about half where that atom is much the lighter. Reactants and products are each at their lowest found, and apart, from runs that aren't among those timed here. Atoms count as bonded within 1.22 times the sum of their covalent radii plus 0.1 Å, and hollows of different stacking aren't told apart.", "search": "The learned potential PET-MAD began 18 scans and 40 guesses with the bonds half made, and refined the lowest, which it also tried at 24 other places. Another learned potential climbed from 32 copies of the lowest tops. DFT tried 4 of the lowest paths, and a lower one may exist. Moves between sites and conformers are taken to be faster than the step. One calculator jumped between all these structures, which is the likely cause of any warning on its trajectory's energy.", "known_errors": ["Against 15 barriers of small molecules on Ru, Rh, Ir and NiAl, derived from measurements (three are those of functionals that match molecular beams, one of them RPBE), the mean absolute error was 0.41 eV (46% of the mean size) in rev-vdW-DF2, 0.50 (55%) in r²SCAN+rVV10, 0.35 (39%) in optB88-vdW and 0.16 (18%) in RPBE. On average rev-vdW-DF2 put the 7 from the gas 0.56 eV (77%) too low, the 5 splittings on the surface 0.29 eV (31%) too low and the 3 recombinations 0.28 eV (22%) too high. In rev-vdW-DF2, 29 differences between them of over 0.2 eV (0.87 on average) were 58% off, and 86% had the right sign. So rev-vdW-DF2 missed our pass mark (0.2 eV and 25%, with differences under 50% off and 85% right in sign). RPBE met it. Trends between faces are barely tested. No measured case had a halogen, a precursor or a large ligand, or was on Mo or a silicide.", "In all 26 whole reactions that were checked against tabulated enthalpies (of metal halides, carbonyls and RuO₄), all four methods put the way from the gaseous precursor to the film too far uphill, by a mean 1.6 to 1.9 eV a molecule (47% to 57% of the mean size). Their spread doesn't show this error, and how it's shared among the steps is unknown.", "A random 162 steps were searched again on PET-MAD alone, about three times as hard and from another seed. In rev-vdW-DF2 its top was over 0.1 eV lower (about 14% of a typical barrier) in 24, and that much higher in 11. Only 10 of the lower ones were converged saddles that lead to the products, and those were at most 0.5 eV lower.", "As a test of the program alone, VASP made r²SCAN+rVV10 single points on the same structures for 1099 steps of smaller fragments without spin. Its barriers differed from our DFT code's by a mean 0.004 eV (0.6% of their mean size), and by at most 0.03."], "outcome": "The top is a saddle that was converged on DFT's forces, with a negative curvature along its mode. DFT relaxations from its two sides gave the structures before and after it. Those could stop at 0.05 eV/Å, so either may be a shelf and no true minimum.", "top_above_the_reactants_eV": {"rev-vdW-DF2": 0.27, "r²SCAN+rVV10": 0.21, "optB88-vdW": 0.29, "RPBE": 0.41, "range": "0.20 eV, 68% of their mean size (0.08 eV without RPBE)"}, "reaction_energy_eV": {"rev-vdW-DF2": -1.89, "r²SCAN+rVV10": -2.27, "optB88-vdW": -2.05, "RPBE": -1.91, "range": "0.38 eV, 19% of their mean size (0.38 eV without RPBE)", "signs": "agree"}, "rates": {"about": "By transition-state theory, at kT/h over the highest in free energy of the top and the two sides, with no tunnelling, diffusion or count of equivalent paths. Where two fragments meet, a constant is per site, and is to be multiplied by both coverages. The adsorbate's atoms vibrate harmonically on a rigid slab, with imaginary modes and those under 50 cm⁻¹ raised to that, which understates the entropy of what is loosely bound.", "°C": [200, 300, 400], "forward": {"rev-vdW-DF2_zero_point_change_to_the_top_eV": -0.15, "rev-vdW-DF2_prefactor_over_the_top_at_300_°C_per_s": "9.1e+11", "log10_rate_constant_per_s": {"rev-vdW-DF2": [10.7, 10.9, 11.1], "r²SCAN+rVV10": [11.3, 11.4, 11.5], "optB88-vdW": [10.5, 10.7, 10.9], "RPBE": [9.2, 9.7, 10.0], "range": [2.1, 1.7, 1.5], "range_without_RPBE": [0.8, 0.7, 0.6]}}, "backward": {"rev-vdW-DF2_zero_point_change_to_the_top_eV": 0.0, "rev-vdW-DF2_prefactor_over_the_top_at_300_°C_per_s": "9.3e+12", "log10_rate_constant_per_s": {"rev-vdW-DF2": [-10.1, -6.1, -3.2], "r²SCAN+rVV10": [-13.5, -8.9, -5.6], "optB88-vdW": [-12.0, -7.7, -4.6], "RPBE": [-11.7, -7.4, -4.4], "range": [3.4, 2.8, 2.4], "range_without_RPBE": [3.4, 2.8, 2.4]}}}, "in_rev-vdW-DF2": {"apart": {"Hf(NH3)(Cp)*": "Hf to 4 Hf and 1 N; C to 1 Hf; H to 1 Hf", "Hf(NH2)(Cp)*": "Hf to 4 Hf and 1 N; C to 1 Hf; N to 1 Hf", "H*": "H to 1 Hf"}, "along_the_path": {"before": {"eV_against_the_top_on_the_structures_mesh": -0.23, "parting_N12–H15_Å": 1.03, "bonded": "Hf to 4 Hf and 1 N; C to 1 Hf; N to 1 Hf"}, "top": {"eV_against_the_top_on_the_structures_mesh": 0.0, "parting_N12–H15_Å": 1.22, "bonded": "Hf to 4 Hf and 1 N; C to 1 Hf; N to 1 Hf"}, "after": {"eV_against_the_top_on_the_structures_mesh": -2.81, "parting_N12–H15_Å": 2.86, "bonded": "Hf to 4 Hf and 1 N; N to 1 Hf; H to 1 Hf"}}, "at_the_top": {"bonds_to_the_slab_Å": {"Hf1–N(s)": [2.16], "Hf1–Hf(s)": [3.05, 3.14, 3.15, 3.23], "C8–Hf(s)": [2.81], "N12–Hf(s)": [2.63]}, "own_bonds_Å": {"Hf1–C2": 2.54, "Hf1–C4": 2.54, "C2–C4": 1.42, "Hf1–C6": 2.46, "C4–C6": 1.42, "Hf1–C8": 2.4, "C6–C8": 1.44, "Hf1–C10": 2.46, "C2–C10": 1.42, "C8–C10": 1.44, "Hf1–N12": 2.25, "Hf1–H15": 2.06, "N12–H15": 1.22}, "bader_charge_e": 0.02, "bader_charges_e": {"Hf1": 1.18, "C2": -0.15, "C4": -0.15, "C6": -0.15, "C8": -0.3, "C10": -0.17, "N12": -1.2}, "work_function_eV": {"clean": 2.87, "with_it": 2.76}, "d_band_centre_of_the_bonded_atoms_when_clean_eV": 1.44, "largest_move_of_a_slab_atom_Å": 0.13, "wavenumbers_cm-1": "1027i 49 68 77 87 92 120 143 193 256 277 300 421 493 545 586 586 729 749 774 797 821 841 854 863 960 984 1033 1047 1092 1226 1309 1328 1351 1401 1402 1413 1552 2957 3049 3115 3127 3138 3149 3290", "structure_Å": "Hf1 0.00 0.00 2.07; C2 0.47 -1.14 4.29; H3 1.37 -0.91 4.86; C4 -0.80 -0.51 4.43; H5 -1.03 0.30 5.12; C6 -1.70 -1.08 3.49; H7 -2.74 -0.83 3.37; C8 -0.98 -2.08 2.75; H9 -1.46 -2.89 2.18; C10 0.36 -2.12 3.27; H11 1.15 -2.80 2.94; N12 0.33 2.20 2.43; H13 0.16 3.15 2.03; H14 0.72 2.35 3.37; H15 -0.84 1.86 2.35; Hf(s) 2.11 -0.95 -0.06; Hf(s) -0.99 -1.96 -0.05; Hf(s) 1.08 2.14 -0.09; Hf(s) -2.05 1.11 -0.03; N(s) 0.05 0.13 -0.08"}}, "run_times": ["a search for a fragment's poses with the learned potential PET-MAD (95 atoms): 707 s on 16 vCPUs (AMD EPYC).", "a search for a step's saddles with the learned potential PET-MAD (95 atoms): 1,227 s on 16 vCPUs (Intel Xeon).", "rev-vdW-DF2 search for a saddle and its ends in our DFT code, with the learned potential PET-MAD choosing the steps, 2 runs (95 atoms): 1,376 to 2,255 s each on 16 vCPUs (AMD EPYC, Intel Xeon).", "rev-vdW-DF2 relaxation of a slab in our DFT code (80 atoms): 41 s on 16 vCPUs (AMD EPYC).", "rev-vdW-DF2 single point on a slab in our DFT code, with a search for lower electronic states, 3 runs (80 to 95 atoms): 50 to 641 s each on 16 vCPUs (AMD EPYC, Intel Xeon).", "r²SCAN+rVV10 single point on a slab in our DFT code, with a search for lower electronic states, 2 runs (80 to 95 atoms): 185 to 306 s each on 16 vCPUs (AMD EPYC).", "optB88-vdW single point on a slab in our DFT code, with a search for lower electronic states, 2 runs (80 to 95 atoms): 68 to 86 s each on 16 vCPUs (AMD EPYC).", "RPBE single point on a slab in our DFT code, with a search for lower electronic states, 2 runs (80 to 95 atoms): 58 to 60 s each on 16 vCPUs (AMD EPYC).", "searches for saddles and their ends with a learned potential, and not DFT (95 atoms): 20 s on one shared H100.", "rev-vdW-DF2 force constants of an adsorbate by finite differences in our DFT code, 3 runs (95 atoms): 555 to 1,818 s each on 16 vCPUs (AMD EPYC, Intel Xeon)."]}